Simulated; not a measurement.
{"formula": "CsRb2Ge2I7", "space_group": "C2/m", "property": "relaxed structure and formation energy", "method": {"name": "r²SCAN+rVV10", "program": "our DFT code"}, "notes": ["A learned potential took the relaxation's first steps, and DFT finished it. No distortion of lower symmetry was looked for, except any that an order of spins or orbitals brings, so the crystal may be unstable against one.", "The values with spin–orbit coupling rest on a further run, with no atom moved. All the others leave it out. In our tests on six compounds, our DFT code and VASP differed by 0.01 eV per atom on average in the coupling's effect on the formation energy.", "The hull is built from a list of measured and predicted phases of these elements, in the same method. Most of those were relaxed by a learned potential and then loosely by DFT, which in a few left the potential's cell as it was.", "A label such as I1 counts that element's sites, in the structure's order.", "The formation energy is relative to bcc Cs, bcc Rb, diamond Ge and solid I₂.", "Our list of phases has no other structure of this formula, so none was compared.", "With spin–orbit coupling a gap in r²SCAN+rVV10 is usually too narrow, so it needn't be nearer the real one than the gap without."], "caution": "Some of these results are doubtful; see the notes after them.", "structure": {"cell": {"a": 8.328, "b": 8.255, "c": 15.437, "beta": 104.73}, "sites": [["Cs", "2a", 0, 0, 0], ["Rb", "4i", 0.1669, 0, 0.3582], ["Ge", "4i", 0.3854, 0, 0.7953], ["I", "2b", 0, 0.5, 0], ["I", "4i", 0.3028, 0, 0.5999], ["I", "8j", 0.1614, 0.2498, 0.8037]], "relaxed_in": "r²SCAN+rVV10", "before_relaxation": {"source": "a calculated one from the Alexandria database", "space_group": "C2/m", "cell": {"a": 8.626, "b": 8.434, "c": 15.805, "beta": 105.36}, "sites": [["Cs", "2a", 0, 0, 0], ["Rb", "4i", 0.1667, 0, 0.3591], ["Ge", "4i", 0.3761, 0, 0.7955], ["I", "2b", 0, 0.5, 0], ["I", "4i", 0.2949, 0, 0.6023], ["I", "8j", 0.1619, 0.2494, 0.8022]]}}, "values": {"formation_energy_eV_per_atom": -1.026, "energy_above_hull_meV_per_atom": 19, "cohesive_energy_eV_per_atom": 2.75, "band_gap_eV": 1.01, "gap_is_direct": true, "least_direct_gap_eV": 1.01, "density_g_per_cm3": 4.33, "volume_Å3_per_atom": 42.77, "magnetic_order": "none", "formation_energy_with_spin_orbit_eV_per_atom": -1.013, "band_gap_with_spin_orbit_eV": 0.91, "least_direct_gap_with_spin_orbit_eV": 0.91, "dimensions_of_bonding": 3, "is_polar": false, "nearest_neighbours_Å": {"Ge–I": 2.81, "Rb–I": 3.61, "Cs–I": 4.13}, "neighbours": {"Cs": "12 I (6 at 4.13 and 6 at 4.16 Å) [CsI₁₂ cuboctahedron]", "Rb": "9 I at 3.61 to 4.30 Å", "Ge": "6 I at 2.81 to 3.07 Å [GeI₆ octahedron, angles 85 to 95°]", "I1": "2 Ge at 3.06 Å (180° apart) and 4 Cs (2 at 4.13 and 2 at 4.16 Å)", "I2": "1 Ge at 2.92 Å and 5 Rb (1 at 3.61 and 4 at 4.12 to 4.30 Å)", "I3": "2 Ge at 2.81 and 3.07 Å (173° apart), 2 Rb at 3.79 and 3.81 Å and 2 Cs at 4.13 and 4.16 Å"}, "lowest_mixture_of_other_formulas": [{"formula": "CsGeI3", "space_group": "R3m", "share_of_atoms": 0.417, "formation_energy_eV_per_atom": -0.933, "structure_is_from": "the Materials Project"}, {"formula": "Rb4GeI6", "space_group": "R-3c", "share_of_atoms": 0.306, "formation_energy_eV_per_atom": -1.338, "structure_is_from": "Alexandria"}, {"formula": "RbGeI3", "space_group": "P2_12_12_1", "share_of_atoms": 0.278, "formation_energy_eV_per_atom": -0.89, "structure_is_from": "the Materials Project"}], "energy_above_that_mixture_meV_per_atom": 19}, "notes_on_the_results": {"notes": ["Through its 6 I, Ge shares corners with 5 Ge (Ge–I–Ge 173 to 180°). That count leaves out Cs and Rb.", "No moments survive from a start with parallel spins.", "The band gap is direct, at the zone-boundary point k = (0, 1, 0). Here k is in the reciprocal axes of the conventional cell.", "At its size, the gap in r²SCAN+rVV10 is typically 20 to 40% too narrow, by our tests, and can be under half the real one."], "on_the_method": {"known_error": "On compounds with a large volume per atom in our tests, it missed measured formation enthalpies by 0.06 eV per atom and volumes by 1.7% on average. Its competing phases and elements may have used any of our builds. Put on one zero, their energies agreed within 0.13 meV per atom in nine of ten, but about one magnetic run in fifty ended in another state."}}, "run_times": {"relaxation_and_ground_state": ["The learned potential PET-MAD, first guess at the structure, which DFT may not use (12 atoms): 12 s on 4 vCPUs (Intel Xeon).", "Our DFT code, r²SCAN+rVV10 single point, 2 runs (12 atoms): 12 s (15 k-points) and 21 s (24 k-points, spin-polarised) on 4 vCPUs (Intel Xeon).", "Our DFT code, r²SCAN+rVV10 relaxation, 2 runs (12 atoms): 21 s (96 k-points, 6 steps) and 24 s (24 k-points, 10 steps) on 16 vCPUs (Intel Xeon).", "Our DFT code, r²SCAN+rVV10 single point with band energies (12 atoms, 24 k-points, bands at 49 k-points): 8 s on 16 vCPUs (Intel Xeon).", "Our DFT code, r²SCAN+rVV10 single point with band energies (12 atoms, 24 k-points, bands at 5 k-points): 19 s on 4 vCPUs (Intel Xeon).", "Our DFT code, r²SCAN+rVV10+SOC single point with band energies, 2 runs (12 atoms, 15 k-points): 16 s (bands at 8 k-points) and 58 s (with a search for the band edges over many further k-points) on 16 vCPUs (Intel Xeon).", "Together these used 38 vCPU-minutes."]}}